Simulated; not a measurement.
{"formula": "Ni2ZrTe3", "space_group": "P2_1/m", "property": "magnetic ground state among collinear orders", "method": {"name": "r²SCAN+rVV10", "program": "dft", "known_error": "On metals of V to Ni other than oxides and halides in our tests, it told rightly whether a magnet has a net moment or is an antiferromagnet in 82 of 96, made strong magnets' net moments 14% too large on average, and gave moments to 13 of 22 that have no magnetic order. Its competing phases and elements may have used any of our builds. Put on one zero, their energies agreed within 0.13 meV per atom in nine of ten, but about one magnetic run in fifty ended in another state."}, "notes": ["The moments are spins alone, and a site's is that within a sphere whose radius is about 0.4 of its atom's shortest bond.", "A label such as Ni1 counts that element's sites, in the structure's order.", "The values with spin–orbit coupling rest on a further run, with no atom moved and the spins started along c. All the others leave it out.", "Moments that are too large can reverse the polarisation's sign, as they do in iron.", "In our tests, without rVV10, r²SCAN made most magnetic metals' net moments too large, a few by over half. A weak moment can be several times too large, and even a large one may not be real."], "caution": "Some of these results are doubtful; see the notes after them.", "values": {"magnetic_order": "ferromagnetic", "kind_of_order_is_decided_in_this_method": false, "net_moment_μB_per_formula_unit": 0.77, "magnetisation_T": 0.063, "site_moments_μB": {"Ni1": 0.25, "Ni2": 0.34, "Te1": 0.04}, "spin_polarisation_at_fermi_level_percent": -44, "with_spin_orbit": {"sizes_of_spin_moments_μB": {"Ni": 0.29}, "net_spin_moment_μB_per_formula_unit": 0.75}, "without_it_on_the_same_k_points": {"sizes_of_spin_moments_μB": {"Ni": 0.3}, "net_spin_moment_μB_per_formula_unit": 0.76}, "list_of_orders": [{"order": "parallel spins", "energy_meV_per_magnetic_atom": 0}, {"order": "spins opposed in none of the Ni1–Ni1 pairs at 2.59 Å, none of the Ni1–Ni2 pairs at 4.19 Å, all at 6.01 Å and all of the Ni1–Ni1 pairs at 6.89 Å", "energy_meV_per_magnetic_atom": 0.2}, {"order": "spins opposed in none of the Ni1–Ni1 pairs at 2.59 Å, half of the Ni1–Ni2 pairs at 4.19 Å, half at 6.01 Å and none of the Ni1–Ni1 pairs at 6.89 Å", "energy_meV_per_magnetic_atom": 1.1}]}, "structure": {"cell": {"a": 7.423, "b": 3.895, "c": 10.276, "beta": 104.68}, "sites": [["Ni", "2e", 0.0408, 0.25, 0.4294], ["Ni", "2e", 0.5882, 0.25, 0.0892], ["Zr", "2e", 0.2086, 0.25, 0.6973], ["Te", "2e", 0.5873, 0.25, 0.845], ["Te", "2e", 0.7359, 0.25, 0.5135], ["Te", "2e", 0.9506, 0.25, 0.1648]], "relaxed_in": "r²SCAN+rVV10", "starting_structure": "a calculated one, made by putting other elements into a structure from the Materials Project or the Crystallography Open Database and relaxing it with the learned potential PET-OMat"}, "ground_state": {"method": "r²SCAN+rVV10", "program": "dft", "energy_above_hull_meV_per_atom": 22}, "notes_on_the_results": {"notes": ["By their coarse meshes of k-points, the list's energies can be several meV off.", "The polarisation is averaged over about 0.1 eV, and is negative since it favours the minority spin.", "The magnetic order is undecided, since the lowest states are too close to rank with confidence. One of them has opposed spins and no net moment, and the values are for another. DFT often gives a metal weak moments that the real one lacks, so this one's may not be real.", "No state is clearly lower than this one, of those found from 27 collinear starts. The list's distances and energies, per Ni, are from rougher runs with fewer k-points, on the structure relaxed from parallel spins. With the two compared states relaxed and with the full k-points, the best other state lies 0.2 meV per Ni lower. That is so slight that parallel spins are shown by convention. The list leaves out further states, from +3.5 up."]}}